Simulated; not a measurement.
{"formula": "NiTe2", "space_group": "P-3m1", "property": "relaxed structure and ground state", "method": {"name": "r²SCAN+rVV10", "program": "dft", "spin_orbit_shift_from": {"band gap": "r²SCAN+rVV10+SOC", "formation energy": "r²SCAN+rVV10+SOC"}, "in_general": "The crystal is relaxed with density functional theory in a plane-wave PAW code, using r²SCAN+rVV10, with spin. That is r²SCAN, a meta-GGA functional, with the nonlocal rVV10 term for dispersion forces. DFT starts from a learned potential's guess (PET-MAD or PET-OMat) where that lies near the starting structure, and from the starting structure too where the guess goes far. A few collinear magnetic orders are tried wherever a moment survives, and the relaxation keeps the starting symmetry unless such an order lowers it. All this is at 0 K, for perfectly ordered crystals, without zero-point energy, spin–orbit coupling or a Hubbard U."}, "structure": {"cell": {"a": 3.85, "c": 5.288}, "sites": [["Ni", "1a", 0, 0, 0], ["Te", "2d", "1/3", "2/3", 0.2459]], "relaxed_in": "r²SCAN+rVV10", "starting_structure": "a measured one from the Crystallography Open Database", "before_relaxation": {"space_group": "P-3m1", "cell": {"a": 3.869, "c": 5.308}, "sites": [["Ni", "1a", 0, 0, 0], ["Te", "2d", "1/3", "2/3", 0.25]]}}, "values": {"volume_Å3_per_atom": 22.62, "density_g_per_cm3": 7.68, "formation_energy_eV_per_atom": -0.245, "cohesive_energy_eV_per_atom": 3.55, "band_gap_eV": 0.0, "formation_energy_with_spin_orbit_eV_per_atom": -0.243, "band_gap_with_spin_orbit_eV": 0.0, "magnetic_order": "none"}, "measured": ["Measured at an unlisted temperature: a = 3.869 Å and c = 5.308 Å (Tengner, Zeitschrift für anorganische und allgemeine Chemie 239, 126, 1938; COD 1539163). Cells that old were often given in kX units, and so may be 0.2% too short. The relaxed volume is 1.4% smaller. In the measured cell, the relaxed fractional coordinates put every atom within 0.03 Å of its measured place."], "notes_on_the_results": {"notes": ["Relaxed NiTe₂: space group P-3m1, 3 atoms in the primitive cell, 22.62 Å³ per atom, 7.68 g/cm³", "Neighbours: Ni has 6 Te at 2.58 Å [NiTe₆ octahedron, angles 83 to 97°]. Te has 3 Ni at 2.58 Å. The shortest Ni–Ni distance is 3.85 Å.", "The strongest bonds, judged by their lengths, form layers, and the shortest contact between those is Te–Te at 3.49 Å.", "Formation energy: −0.245 eV per atom, from ferromagnetic fcc Ni (space group Fm-3m) and trigonal Te (space group P3_121).", "Magnetism: no moments.", "This is the lowest state found from six collinear starts. On the structure relaxed from parallel spins, rougher runs with fewer k-points give the states these energies in meV per Ni: parallel, −0.9; no moments, 0. With each relaxed and with the full k-points, the lowest of them loses its moments.", "Band gap (r²SCAN+rVV10): none, so it is a metal. The density of states at the Fermi level, averaged over about 0.1 eV, is 0.52 per eV per atom.", "In r²SCAN+rVV10 it is a metal with spin–orbit coupling and without it. The coupling raises the density of states at the Fermi level by 0.02 per eV per atom, to 0.54.", "In r²SCAN+rVV10 the coupling raises the formation energy by 0.002 eV per atom, to −0.243."]}, "run_times": {"this_calculation": ["r²SCAN+rVV10 single point, 9 runs: from 3 s (3 atoms, 576 k-points, light settings) to 8 s (6 atoms, 288 k-points, spin-polarised, light settings) on 4 vCPUs, summing to 51 s.", "r²SCAN+rVV10 relaxation, 2 runs (3 atoms, 6 steps): 10 s (700 k-points) and 14 s (3,757 k-points, spin-polarised) on 16 vCPUs (AMD EPYC).", "r²SCAN+rVV10 relaxation, 2 runs (3 atoms, 3,757 k-points, 6 steps): 22 s and 1.8 min (spin-polarised) on 4 vCPUs (Intel Xeon).", "r²SCAN+rVV10 single point with band energies (3 atoms, 800 k-points, bands at 406 k-points): 7 s on 4 vCPUs (AMD EPYC 9R45).", "r²SCAN+rVV10 single point with density of states (3 atoms, 2,304 k-points): 17 s on 4 vCPUs (Intel Xeon Platinum 8488C).", "r²SCAN+rVV10+SOC single point with density of states (3 atoms, 2,304 k-points): 15 s on 16 vCPUs (Intel Xeon).", "Together these used 24 vCPU-minutes."]}}